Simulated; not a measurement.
{"formula": "Mn3RhAs4", "space_group": "P2/m", "property": "band gap", "method": {"name": "HSE06, without phonons or spin–orbit coupling", "program": "dft", "known_error": "In our tests HSE06 closed several narrow gaps, of up to 0.3 eV, and an optical one of 0.75 eV. A zero can also be false where the real crystal has a lower symmetry."}, "notes": ["The run keeps the crystal's symmetry, so it could miss a gap that needs orbitals or charges to order.", "The remaining notes are on the crystal's structure and ground state.", "r²SCAN can give a metal moments that are too large, or that the real one lacks, and can choose the wrong order.", "r²SCAN's large moments on Mn made several metals' volumes over 5% too large in our tests."], "caution": "The crystal's structure or ground state is in some doubt; see the notes after the results.", "values": {"band_gap_eV": 0.0}, "structure": {"cell": {"a": 5.609, "b": 3.793, "c": 6.5, "beta": 90.16}, "sites": [["Mn", "1a", 0, 0, 0], ["Mn", "1d", 0.5, 0, 0], ["Mn", "1f", 0, 0.5, 0.5], ["Rh", "1h", 0.5, 0.5, 0.5], ["As", "2m", 0.2648, 0, 0.3374], ["As", "2n", 0.257, 0.5, 0.8333]], "relaxed_in": "r²SCAN", "starting_structure": "a calculated one from the Open Quantum Materials Database"}, "ground_state": {"method": "r²SCAN", "program": "dft", "energy_above_hull_meV_per_atom": 47, "band_gap_eV": 0.0, "magnetic_order": "ferromagnetic"}, "notes_on_the_results": {"notes": ["Neither spin has a gap at the Fermi level in HSE06.", "The remaining notes are on the crystal's structure and ground state.", "The crystal's relaxation moved far from the starting structure.", "The crystal's relaxation began in space group Pm with 8 atoms in the primitive cell, and ended within 0.03 Å of the higher symmetry of space group P2/m."]}, "run_times": {"this_property": ["HSE06 single point with band energies (8 atoms, 120 k-points, bands at 13 k-points, spin-polarised): 10 min on 16 vCPUs (AMD EPYC).", "HSE06 single point (8 atoms, 120 k-points, spin-polarised): 3.1 min on 16 vCPUs (AMD EPYC).", "Together these used 3.5 vCPU-hours."]}}